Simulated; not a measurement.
{"title": "Ligand's decomposition on a metal, on bare Cu(111): first OH is adsorbed alone; and in this step it breaks at its O–H bond", "sort": "ligand's decomposition on a metal", "process": "Steps of this sort occur in chemical vapour and atomic layer deposition. These molecules and this surface are one of many combinations that were calculated for comparison, and need not be a working process.", "equation": "OH* → O* + H*", "notation": "A star marks what is bound to the surface.", "surface": "bare Cu(111), carrying the product of H₂O → OH* + H", "molecules": ["H₂O, water"], "series": [{"series": "on several surfaces: first OH is adsorbed alone; and in this step it breaks at its O–H bond", "what_changes": "the surface", "here": "bare Cu(111)"}], "method": {"slab": "The slab was cut from the bulk crystal, with 4 atomic layers. The lowest 2 are held at the bulk's places. The cell has r²SCAN+rVV10's own lattice constants. For this record DFT relaxed all but the 32 held atoms of the slab's 66 (Cu₆₄HO), in a periodic cell of 10.07 by 10.07 Å at 120° (0.88 nm²) that is 22.5 Å high.", "dft": "Plane-wave PAW DFT in our DFT code, with a cutoff of 540 eV (around which the plane waves fade out), a 4×4 mesh of k-points shifted from Γ by 0.5 and 0.5 of a step, Gaussian smearing of 0.2 eV and a dipole correction. Structures were converged on r²SCAN+rVV10's own forces, to 0.03 eV/Å unless a doubt says otherwise, by our optimiser, in which a learned potential only chooses the next point. Each energy is then a single point with a search for lower electronic states, magnetic ones included. The values in rev-vdW-DF2 and RPBE are such single points on r²SCAN+rVV10's structures, and not those methods' own minima or saddles. RPBE has no dispersion term, so can put a state that dispersion binds, as it does a large adsorbed molecule, far too high.", "search": "Paths were searched with the potential PET-MAD (PET-MAD-S 1.6, learned from r²SCAN without spin), with D3(BJ) added. From 3 choices of reacting atoms it relaxed 190 poses with the bonds half made, tried to climb from 2 of them to saddles, and drove the bonds from 20 other starts, and found 20 paths, repeats included. A second learned potential made 119 further searches for saddles. The path that is given began as the second potential's proposal. 4 of the lowest paths were then tried in DFT. The record gives one that runs downhill from the gas if there is one, and otherwise the lowest, preferring those without side reactions. Each saddle has a negative curvature in DFT, and was followed down on both sides. A lower path, or another reaction altogether, may exist. For the product, DFT also began from a like step's form, with this step's elements put in and relaxed on a learned potential.", "zero_point_terms": "They are harmonic, from the vibrations of 5 atoms at and around the reacting bonds, with all the others held. Each is for r²SCAN+rVV10's own states, and needn't suit a method whose value is between others.", "warnings": "The optimiser's points go through the program's interface for dynamics, which can warn of a trajectory's energy whenever the search jumps to an unrelated structure. A real change of electronic state at a given structure shows against its single point, and is then listed as a doubt."}, "known_errors": ["This sort of step hasn't been checked against measurements. Where 17 of our saddles' energies from the gas were set against experiments, mostly for small molecules on silicon and metals, r²SCAN+rVV10 was off by 0.38 eV on average (70% of their mean size), and too low in 16. On the same structures the error was 0.30 eV (55%) in rev-vdW-DF2, 0.28 eV (51%) in RPBE.", "In 97 random steps of this kind, searched with one potential, a second search with twice the tries found a path more than 0.1 eV lower, or one with no barrier, in 16, where barriers averaged 0.9 eV. Three slower ones hadn't ended, and neither search can find a mechanism that wasn't among its routes.", "On our structures, mostly of non-metals, VASP's single points repeated 133 of r²SCAN+rVV10's barriers to 0.008 eV on average (1% of their mean size), and 159 reaction energies to 0.012 eV (1%). A finer k-mesh moved such values by under 0.01 eV on average (under 1%), and by 0.17 eV at most.", "Energies are electronic ones, extrapolated to no smearing, with no zero-point, thermal or entropy terms and no spin–orbit coupling. They hold for this slab and coverage, and the slab's size wasn't varied for this case."], "reacting_bonds": {"site_and_mechanism": "with the ligand's H brought to a Cu atom bonded to nine Cu and one O", "bonds_to_break": ["O65–H66"], "pairs_that_the_search_drew_together": ["H66–Cu55"], "bonds_free_to_break_or_stay": ["O65–Cu55", "O65–Cu56", "O65–Cu60"]}, "outcome": "One saddle was found on the path.", "values": [{"quantity": "barrier", "definition": "The energy of the saddle less that of the surface before the step.", "eV": {"r²SCAN+rVV10": 1.69, "rev-vdW-DF2": 1.63, "RPBE": 1.64}, "agreement": "The slab's 2 methods with dispersion span 0.06 eV, or 4% of r²SCAN+rVV10's value.", "zero_point_term_to_add_eV": {"r²SCAN+rVV10": -0.2}}, {"quantity": "reverse barrier", "definition": "The energy of the saddle less that of the path's end.", "eV": {"r²SCAN+rVV10": 1.06, "rev-vdW-DF2": 0.94, "RPBE": 0.94}, "agreement": "The slab's 2 methods with dispersion span 0.12 eV, or 11% of r²SCAN+rVV10's value.", "zero_point_term_to_add_eV": {"r²SCAN+rVV10": -0.1}}, {"quantity": "reaction energy", "definition": "The energy of the path's end less that of the surface before the step. It's negative where the step releases energy. The product is the minimum in which this path ends, and may not be the lowest.", "eV": {"r²SCAN+rVV10": 0.64, "rev-vdW-DF2": 0.69, "RPBE": 0.7}, "agreement": "The slab's 2 methods with dispersion agree on the sign, and span 0.05 eV, or 8% of r²SCAN+rVV10's value. RPBE, without dispersion, has the same sign as r²SCAN+rVV10.", "zero_point_term_to_add_eV": {"r²SCAN+rVV10": -0.1}}, {"quantity": "reaction energy to the lowest product found", "definition": "The same equation's energy, to the lowest product found, which DFT relaxed from a form that this or a like step had reached. This case's series take this value. In it O65 is bonded to Cu56, Cu55 and Cu60; H66 is bonded to Cu57, Cu62 and Cu58.", "eV": {"r²SCAN+rVV10": 0.5, "rev-vdW-DF2": 0.55, "RPBE": 0.56}, "agreement": "The slab's 2 methods with dispersion agree on the sign, and span 0.05 eV, or 10% of r²SCAN+rVV10's value. RPBE, without dispersion, has the same sign as r²SCAN+rVV10."}], "rate_constants": {"about": "log₁₀ of rates in s⁻¹ over one saddle at one site, by harmonic transition-state theory. Each takes its method's energies, and r²SCAN+rVV10's quantum vibrations of the atoms that the zero-point terms cover, with those under 50 cm⁻¹ raised to that. The spread is that of the methods with dispersion. It isn't the whole error, since tunnelling, other paths, anharmonic motion and the other atoms' entropy are left out. None is given where a barrier is too low for the theory, or from a molecule that the method binds by under 3kT. They haven't been checked against measurements, and aren't rates of growth or etching.", "tables": [{"of": "From the surface before the step over the saddle.", "rates": [{"celsius": 100, "log10_per_second": {"r²SCAN+rVV10": -7.5, "rev-vdW-DF2": -6.6, "RPBE": -6.8}, "spread_in_decades": 0.9}, {"celsius": 200, "log10_per_second": {"r²SCAN+rVV10": -3.2, "rev-vdW-DF2": -2.5, "RPBE": -2.6}, "spread_in_decades": 0.7}, {"celsius": 300, "log10_per_second": {"r²SCAN+rVV10": -0.4, "rev-vdW-DF2": 0.2, "RPBE": 0.1}, "spread_in_decades": 0.6}, {"celsius": 400, "log10_per_second": {"r²SCAN+rVV10": 1.6, "rev-vdW-DF2": 2.1, "RPBE": 2.0}, "spread_in_decades": 0.5}]}, {"of": "Backwards from the path's end over the saddle.", "rates": [{"celsius": 100, "log10_per_second": {"r²SCAN+rVV10": 0.0, "rev-vdW-DF2": 1.5, "RPBE": 1.5}, "spread_in_decades": 1.5}, {"celsius": 200, "log10_per_second": {"r²SCAN+rVV10": 2.8, "rev-vdW-DF2": 4.1, "RPBE": 4.1}, "spread_in_decades": 1.3}, {"celsius": 300, "log10_per_second": {"r²SCAN+rVV10": 4.7, "rev-vdW-DF2": 5.7, "RPBE": 5.7}, "spread_in_decades": 1.0}, {"celsius": 400, "log10_per_second": {"r²SCAN+rVV10": 6.0, "rev-vdW-DF2": 6.9, "RPBE": 6.9}, "spread_in_decades": 0.9}]}]}, "states": {"about": "All of these are r²SCAN+rVV10's, unless a key names another method. An atom's number is its place in the cell, and a bonded neighbour is any atom within about 1.3 times the sum of the covalent radii, which at a saddle can be a mere contact. Energies count from the surface before the step, with any arriving gas far away. An imaginary wavenumber is from DFT's curvature along a direction that the optimiser's model gave, so its size is a lower limit. Stiff vibrations are the harmonic ones above 1300 cm⁻¹, of the atoms around the reacting bonds alone. A d band's centre is taken from 10 eV below the Fermi level to 5 eV above. The dipole is the whole cell's, and is positive where its positive end is on top.", "in_order": [{"state": "the surface before the step", "is": "a minimum", "energy_eV": 0.0, "lengths_Å": {"O65–H66": 0.96, "H66–Cu55": 2.71, "O65–Cu55": 2.0, "O65–Cu56": 2.0, "O65–Cu60": 2.0}, "stiff_vibrations_per_cm": [3794], "bonded_neighbours_Å": {"Cu55": "O65 2.00, 9 Cu at 2.46 to 2.69", "Cu56": "O65 2.00, 9 Cu at 2.46 to 2.69", "Cu60": "O65 2.00, 9 Cu at 2.46 to 2.69", "O65": "H66 0.96, Cu55 2.00, Cu56 2.00, Cu60 2.00", "H66": "O65 0.96"}, "bader_charges_e": {"Cu55": 0.2, "Cu56": 0.19, "Cu60": 0.2, "O65": -1.21, "H66": 0.6}, "work_function_eV": 4.45, "d_band_centres_from_the_fermi_level_eV": {"Cu55": -2.69, "Cu56": -2.69, "Cu60": -2.69}, "dipole_e_Å": 0.24}, {"state": "the path's start", "is": "a minimum", "energy_eV": 0.0, "lengths_Å": {"O65–H66": 0.96, "H66–Cu55": 2.72, "O65–Cu55": 2.0, "O65–Cu56": 2.0, "O65–Cu60": 2.0}}, {"state": "the saddle", "is": "a saddle", "energy_eV": 1.69, "lengths_Å": {"O65–H66": 1.5, "H66–Cu55": 1.8, "O65–Cu55": 1.97, "O65–Cu56": 1.9, "O65–Cu60": 1.98}, "imaginary_wavenumber_per_cm": 1122, "bonded_neighbours_Å": {"Cu55": "H66 1.80, O65 1.97, 9 Cu at 2.45 to 2.72", "Cu56": "O65 1.90, 9 Cu at 2.48 to 2.64", "Cu60": "H66 1.80, O65 1.98, 9 Cu at 2.45 to 2.72", "O65": "Cu56 1.90, Cu55 1.97, Cu60 1.98", "H66": "Cu59 1.75, Cu60 1.80, Cu55 1.80"}, "bader_charges_e": {"Cu55": 0.25, "Cu56": 0.25, "Cu60": 0.25, "O65": -0.97, "H66": 0.04}, "work_function_eV": 5.16, "dipole_e_Å": -0.1, "other_bonds_since_the_reactants": "Cu59–H66 formed"}, {"state": "the path's end", "is": "a minimum", "energy_eV": 0.64, "lengths_Å": {"O65–H66": 2.82, "H66–Cu55": 1.81, "O65–Cu55": 1.9, "O65–Cu56": 1.85, "O65–Cu60": 1.86}, "bonded_neighbours_Å": {"Cu55": "H66 1.81, O65 1.90, 9 Cu at 2.49 to 2.67", "Cu56": "O65 1.85, 9 Cu at 2.46 to 2.67", "Cu60": "O65 1.86, 9 Cu at 2.46 to 2.67", "O65": "Cu56 1.85, Cu60 1.86, Cu55 1.90", "H66": "Cu54 1.66, Cu59 1.72, Cu55 1.81"}, "bader_charges_e": {"Cu55": 0.36, "Cu56": 0.26, "Cu60": 0.27, "O65": -1.0, "H66": -0.28}, "work_function_eV": 5.16, "dipole_e_Å": -0.11, "other_bonds_since_the_reactants": "Cu54–H66 and Cu59–H66 formed"}]}, "structures": {"about": "Positions in Å of the reacting groups and the atoms that hold them, with the vacuum along +z. The slab is periodic in its plane, so two bonded atoms may be printed a cell apart. The minima and saddles are r²SCAN+rVV10's.", "the path's start": "Cu54 6.30 -0.75 12.13; Cu55 5.03 1.36 12.19; Cu56 3.69 3.69 12.20; Cu59 7.58 1.44 12.11; Cu60 6.37 3.69 12.19; O65 5.03 2.91 13.46; H66 5.02 2.92 14.42", "the saddle": "Cu54 6.29 -0.75 12.12; Cu55 5.00 1.36 12.20; Cu56 3.72 3.67 12.22; Cu59 7.55 1.46 12.17; Cu60 6.36 3.71 12.19; O65 5.01 2.92 13.40; H66 6.30 2.18 13.14", "the path's end": "Cu54 6.29 -0.75 12.16; Cu55 5.04 1.39 12.31; Cu56 3.68 3.68 12.21; Cu59 7.58 1.42 12.17; Cu60 6.36 3.69 12.20; O65 5.02 3.01 13.30; H66 6.43 0.58 13.14"}, "run_times": ["search for the lowest product with the learned potential PET-MAD and D3(BJ), 2 runs (66 to 67 atoms): 141 to 243 s each on 16 vCPUs (AMD EPYC).", "first guesses at the step's saddles with the learned potential PET-MAD and D3(BJ), 2 runs (66 to 67 atoms): 176 to 230 s each on 16 vCPUs (AMD EPYC).", "relaxations with a learned potential, and not DFT, 2 runs (66 atoms): 23 to 25 s each on one shared H100.", "checks of the proposed structures with the learned potential PET-MAD and D3(BJ), 3 runs (66 to 67 atoms): 14 to 64 s each on 8 vCPUs (Intel Xeon).", "r²SCAN+rVV10 relaxation in our DFT code, with the learned potential PET-MAD choosing the steps, 10 runs (64 to 66 atoms): 95 to 437 s each on 16 vCPUs (AMD EPYC, AMD EPYC 9755, Intel Xeon).", "r²SCAN+rVV10 single point in our DFT code, with a search for lower electronic states, 13 runs (64 to 66 atoms): 570 to 2,008 s each on 16 vCPUs (AMD EPYC, AMD EPYC 9755, Intel Xeon).", "r²SCAN+rVV10 relaxation of a molecule in our DFT code, with the learned potential PET-MAD choosing the steps (3 atoms): 12 s on 8 vCPUs (AMD EPYC).", "r²SCAN+rVV10 single point of a molecule in our DFT code, with a search for lower electronic states (3 atoms): 15 s on 8 vCPUs (AMD EPYC).", "search for the step's paths with the learned potential PET-MAD and D3(BJ) (66 atoms): 721 s on 16 vCPUs (AMD EPYC).", "searches for saddles and their ends with a learned potential, and not DFT, 3 runs (66 atoms): 3 to 65 s each on one shared H100.", "turning groups about their bonds, with no energies: 1 s on 4 vCPUs (AMD EPYC).", "r²SCAN+rVV10 search for saddles and their ends in our DFT code, with the learned potential PET-MAD choosing the steps (66 atoms): 2,465 s on 16 vCPUs (AMD EPYC).", "rev-vdW-DF2 single point in our DFT code, with a search for lower electronic states, 2 runs (66 atoms): 386 to 801 s each on 16 vCPUs (AMD EPYC 9755, Intel Xeon).", "RPBE single point in our DFT code, with a search for lower electronic states, 2 runs (66 atoms): 571 to 715 s each on 16 vCPUs (AMD EPYC 9755, Intel Xeon).", "rev-vdW-DF2 single points on 2 structures in our DFT code, with a search for lower electronic states (66 atoms): 695 s on 16 vCPUs (AMD EPYC).", "RPBE single points on 2 structures in our DFT code, with a search for lower electronic states (66 atoms): 594 s on 16 vCPUs (AMD EPYC).", "r²SCAN+rVV10 force constants by finite differences in our DFT code, 3 runs (66 atoms): 848 to 1,823 s each on 16 vCPUs (AMD EPYC, Intel Xeon)."]}